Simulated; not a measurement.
{"formula": "K3Mg2CdH9", "space_group": "P-3m1", "property": "relaxed structure and formation energy", "method": {"name": "r²SCAN", "program": "dft", "known_error": "On compounds other than oxides and halides in our tests, it missed measured formation enthalpies by 0.06 eV per atom and volumes by 1.6% on average. Its competing phases and elements may have used any of our builds. Put on one zero, their energies agreed within 0.13 meV per atom in nine of ten, but about one magnetic run in fifty ended in another state."}, "notes": ["A learned potential took the relaxation's first steps, and DFT finished it. No distortion of lower symmetry was looked for, except any that an order of spins or orbitals brings, so the crystal may be unstable against one.", "The hull is built from a list of measured and predicted phases of these elements, in the same method. Most of those were relaxed by a learned potential and then loosely by DFT, which in a few left the potential's cell as it was.", "The formation energy leaves out zero-point energy, which matters with so much hydrogen.", "A label such as K1 counts that element's sites, in the structure's order.", "The formation energy is relative to bcc K, hcp Mg, hcp Cd and H₂ molecules.", "Our list of phases has no other structure of this formula, so none was compared.", "The gap in r²SCAN is typically 20 to 30% too narrow, by our tests."], "values": {"formation_energy_eV_per_atom": -0.268, "energy_above_hull_meV_per_atom": 28, "cohesive_energy_eV_per_atom": 2.14, "band_gap_eV": 1.63, "gap_is_direct": false, "least_direct_gap_eV": 2.38, "density_g_per_cm3": 2.43, "volume_Å3_per_atom": 13.08, "magnetic_order": "none", "dimensions_of_bonding": 3, "is_polar": false, "nearest_neighbours_Å": {"Mg–H": 1.99, "Cd–H": 2.05, "K–H": 2.84}, "neighbours": {"K1": "12 H (6 at 2.84 and 6 at 2.85 Å) [KH₁₂ cuboctahedron]", "K2": "12 H (3 at 2.84, 6 at 2.85 and 3 at 2.87 Å) [KH₁₂ cuboctahedron]", "Mg": "6 H (3 at 1.99 and 3 at 2.00 Å) [MgH₆ octahedron]", "Cd": "6 H at 2.05 Å [CdH₆ octahedron]", "H1": "2 Mg at 1.99 Å (180° apart) and 4 K (2 at 2.85 and 2 at 2.87 Å)", "H2": "1 Mg at 2.00 Å, 1 Cd at 2.05 Å and 4 K (2 at 2.84 and 2 at 2.85 Å)"}, "shortest_distances_of_other_pairs_Å": {"K–Mg": 3.47, "K–Cd": 3.48, "Mg–Mg": 3.99}, "lowest_mixture_of_other_formulas": [{"formula": "KMgH3", "space_group": "Pm-3m", "share_of_atoms": 0.667, "formation_energy_eV_per_atom": -0.359, "structure_is_from": "the Materials Project"}, {"formula": "K2CdH4", "space_group": "Pnma", "share_of_atoms": 0.224, "formation_energy_eV_per_atom": -0.235, "structure_is_by_analogy": true}, {"formula": "H2", "share_of_atoms": 0.072}, {"formula": "KCd13", "space_group": "Fm-3c", "share_of_atoms": 0.037, "formation_energy_eV_per_atom": -0.087, "structure_is_from": "the Materials Project"}], "energy_above_that_mixture_meV_per_atom": 28}, "structure": {"cell": {"a": 5.697, "c": 6.979}, "sites": [["K", "1a", 0, 0, 0], ["K", "2d", "1/3", "2/3", 0.3363], ["Mg", "2d", "1/3", "2/3", 0.8386], ["Cd", "1b", 0, 0, 0.5], ["H", "3e", 0.5, 0, 0], ["H", "6i", 0.169, 0.831, 0.6704]], "relaxed_in": "r²SCAN", "before_relaxation": {"source": "a calculated one from the Alexandria database", "space_group": "P-3m1", "cell": {"a": 5.709, "c": 6.997}, "sites": [["K", "1a", 0, 0, 0], ["K", "2d", "1/3", "2/3", 0.3357], ["Mg", "2d", "1/3", "2/3", 0.8394], ["Cd", "1b", 0, 0, 0.5], ["H", "3e", 0.5, 0, 0], ["H", "6i", 0.1693, 0.8307, 0.6709]]}}, "notes_on_the_results": {"notes": ["Through its 6 H, Mg shares corners with 3 Mg (Mg–H–Mg 180°) and 3 Cd. Through its 6 H, Cd shares corners with 6 Mg. That count leaves out K.", "No moments survive from a start with parallel spins.", "The band gap is indirect, from L to A. The least direct gap lies at A."]}, "run_times": {"relaxation_and_ground_state": ["The learned potential PET-MAD, first guess at the structure, which DFT may not use (15 atoms): 11 s on 4 vCPUs (AMD EPYC).", "r²SCAN single point, 2 runs (15 atoms): 13 s (243 k-points) and 14 s (4×4×4 k-mesh, spin-polarised) on 4 vCPUs (Intel Xeon).", "r²SCAN relaxation (15 atoms, 4×4×4 k-mesh, 5 steps): 17 s on 4 vCPUs (Intel Xeon).", "r²SCAN single point with band energies, 2 runs (15 atoms, 4×4×4 k-mesh): 10 s (bands at 9 k-points) and 14 s (bands at 40 k-points) on 4 vCPUs (Intel Xeon).", "Together these used 5.3 vCPU-minutes."]}}